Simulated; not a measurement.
{"formula": "RbAuF2", "space_group": "P6_3/mmc", "property": "effective masses", "method": {"name": "r²SCAN without spin–orbit coupling or phonons, as the bare bands' conductivity masses, averaged over each edge's carriers at 300 K", "program": "The DFT code and BoltzTraP2 26.3.1", "known_error": "We have no test on bands as narrow as its holes', whose masses depend strongly on the functional, and whose real carriers often hop as small polarons, while in our tests the electrons' masses of 12 semiconductors were 8% off HSE06's."}, "notes": ["A carrier's mass is the harmonic mean over directions.", "The distance to the next band is the least at one k-point, among the states within 0.1 eV of the edge.", "Spin–orbit coupling on its heavy atoms can change the masses markedly.", "Spin–orbit coupling splits a degenerate valence top, and can make the holes' density-of-states mass lighter.", "Values are capped at 50 mₑ. A heavier mass is only rough, and the interpolation's noise can make it far too light.", "The remaining notes are on the crystal's structure and ground state.", "In our tests on compounds of Rh, Ir, Pd, Pt or Au with oxygen or a halogen, the gap in r²SCAN was typically 30 to 50% narrower than HSE06's, which may itself be too wide.", "With spin–orbit coupling a gap in r²SCAN is usually too narrow, so it needn't be nearer the real one than the gap without."], "caution": "Some of these results are doubtful; see the notes after them.", "structure": {"cell": {"a": 4.305, "c": 12.879}, "sites": [["Rb", "2a", 0, 0, 0], ["Au", "2c", "1/3", "2/3", 0.25], ["F", "4f", "1/3", "2/3", 0.0963]], "relaxed_in": "r²SCAN", "starting_structure": "a calculated one from the Alexandria database"}, "values": {"electron_mass_mₑ": 1.1, "electron_masses_by_direction_mₑ": {"in the ab plane": 1.7, "along c": 0.7}, "electron_density_of_states_mass_mₑ": 1.2, "effective_density_of_conduction_states_at_300_K_per_cm3": 3.4e+19, "conduction_bottom_at": "Γ", "distance_to_the_next_conduction_band_eV": 0.49, "hole_mass_mₑ": 3.3, "hole_masses_by_direction_mₑ": {"in the ab plane": 2.2, "along c": "over 50"}, "hole_density_of_states_mass_mₑ": 12, "effective_density_of_valence_states_at_300_K_per_cm3": 1.1e+21, "valence_top_at": "H", "distance_to_the_next_valence_band_eV": 0.0}, "ground_state": {"method": "r²SCAN", "program": "dft", "energy_above_hull_meV_per_atom": 105, "magnetic_order": "none"}, "notes_on_the_results": {"notes": ["Holes, whose edge lies at H: 2.24 mₑ in the ab plane and over 240 along c, with a harmonic mean of 3.35. Their density-of-states mass, with all bands and valleys, is 12.4 mₑ. Two bands meet at the edge, to within 5 meV.", "With spin–orbit coupling the valence top is at K, so the holes' masses may differ from these."]}, "run_times": {"this_property": ["r²SCAN single point with band energies, 4 runs (8 atoms, 54 k-points): from 5 s (bands at 1 k-point) to 18 s (bands at 79 k-points) on 4 vCPUs (Intel Xeon), summing to 40 s.", "r²SCAN single point with band energies, 3 runs (8 atoms, 54 k-points): from 10 s (bands at 184 k-points) to 17 s (bands at 320 k-points) on 16 vCPUs (Intel Xeon), summing to 40 s.", "BoltzTraP2, band interpolation and Boltzmann transport (8 atoms, 8 bands, 285 irreducible k-points): 33 s on 4 vCPUs (AMD EPYC).", "Together these used 16 vCPU-minutes."]}}